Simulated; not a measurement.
{"formula": "InP", "space_group": "F-43m", "property": "a dopant's or impurity's charge states, levels and formation energy", "of": {"defect": "interstitial As"}, "series": ["Guests between the atoms in InP (F-43m)", "As between the atoms in different crystals"], "results": {"r²SCAN+rVV10": {"method": {"name": "r²SCAN+rVV10 supercell at one k-point, searched from several starting structures in PBEsol, with more supplied afterwards, corrected for its size, and set against HSE06's band edges, with the energies of the states that are stable or nearly so from a larger supercell of 128 atoms at four k-points", "program": "VASP 6.6.1 for the supercells and the alignment of the band edges, and our DFT code for the host's permittivities, gap in HSE06 and competing phases, with our own scripts for the search, the relaxations and the size correction", "known_error": "As it's run here, against 10 measured levels of interstitials (all in Si or Ge), this method was 0.08 eV off on average, or 7% of the gap (18% at worst), where guessing mid-gap is 27% off. Any that it didn't find in the gap (2) count as at its edge. That passed our mark. The tests of the method as it's run here weren't blind: the calculation, and our rules for which values count, were refined after results on those cases had been seen, though nothing was fitted to them. Formation energies were checked only for 8 interstitial 3d metals in Si, and were 0.43 eV (16%) from measured ones on average, and mostly too low.", "formation_energies": "They are VASP's, all lowered by 0.03 eV, which is our DFT code's difference from it on single points at a charge of +1, each with its own elements. That is because VASP's PAW files here are lighter."}, "values": {"host_band_gap_in_HSE06_eV": 1.42, "stable_charges": [3, 2, 1, 0, -1], "further_charges_may_be_stable": true, "transition_levels": [{"charges": "+3/+2", "above_valence_band_eV": 0.21, "below_conduction_band_eV": 1.21}, {"charges": "+2/+1", "above_valence_band_eV": 0.26, "below_conduction_band_eV": 1.16}, {"charges": "+1/0", "above_valence_band_eV": 0.78, "below_conduction_band_eV": 0.63}, {"charges": "0/-1", "above_valence_band_eV": 1.3, "below_conduction_band_eV": 0.12}], "formation_energy_with_fermi_level_at_valence_band_top_eV": {"+3": 1.91, "+2": 2.11, "+1": 2.37, "0": 3.15, "-1": 4.45}, "formation_energy_with_fermi_level_in_mid_gap_eV": 3.08, "growth_for_these_energies": {"favours_the_defect": "most", "chemical_potentials_from_elements_at_0_K_eV": {"As": -0.02}, "in_equilibrium_with": ["elemental P", "solid InAs from the Materials Project"]}, "unpaired_electrons": {"+3": 0, "+2": 1, "+1": 0, "0": 1, "-1": 0}}, "bader_charges": {"method": "Bader's partition of r²SCAN+rVV10's density in our DFT code, on VASP's structures and spins, in units of e. They are usually much smaller than formal charges.", "by_the_cell's_charge": {"+3": {"guest": 0.36, "nearest_neighbours": [{"element": "P", "count": 4, "mean_charge": -0.85, "in_the_perfect_crystal": -0.97}]}, "+2": {"guest": -0.63, "nearest_neighbours": [{"element": "In", "count": 4, "mean_charge": 0.95, "in_the_perfect_crystal": 0.97}, {"element": "P", "count": 1, "mean_charge": -0.11, "in_the_perfect_crystal": -0.97}]}, "+1": {"guest": -0.69, "nearest_neighbours": [{"element": "In", "count": 4, "mean_charge": 0.94, "in_the_perfect_crystal": 0.97}, {"element": "P", "count": 1, "mean_charge": -0.31, "in_the_perfect_crystal": -0.97}]}, "0": {"guest": -0.82, "nearest_neighbours": [{"element": "In", "count": 4, "mean_charge": 0.92, "in_the_perfect_crystal": 0.97}, {"element": "P", "count": 1, "mean_charge": -0.51, "in_the_perfect_crystal": -0.97}]}, "−1": {"guest": -0.84, "nearest_neighbours": [{"element": "In", "count": 4, "mean_charge": 0.95, "in_the_perfect_crystal": 0.97}]}}}, "second_code": {"method": "Our DFT code repeated the stable states in r²SCAN+rVV10 as single points on VASP's structures and spins, with its own PAW files and its own energies of the elements. It then searched each for a lower electronic state, with the spin free and the atoms held. The structures, the band edges, any change in a larger supercell and any hydrogen-like estimate are taken from the first calculation, so those aren't checked.", "levels_above_valence_band": {"(+3/+2)": {"VASP_eV": 0.21, "dft_eV": 0.24, "difference_as_percent_of_the_gap": 2.1}, "(+2/+1)": {"VASP_eV": 0.26, "dft_eV": 0.25, "difference_as_percent_of_the_gap": -0.4}, "(+1/0)": {"VASP_eV": 0.78, "dft_eV": 0.81, "difference_as_percent_of_the_gap": 1.8}, "(0/−1)": {"VASP_eV": 1.3, "dft_eV": 1.27, "difference_as_percent_of_the_gap": -2.0}}, "formation_energy_from_the_elements_in_mid_gap": {"VASP_eV": 3.08, "dft_eV": 3.06, "difference_as_percent": -0.8}, "search_by_charge": {"+3": "It found no state more than 0.05 eV lower.", "+2": "It found no state more than 0.05 eV lower.", "+1": "It found no state more than 0.05 eV lower.", "0": "It found no state more than 0.05 eV lower.", "−1": "It found no state more than 0.05 eV lower."}}, "g0w0": {"method": "Our DFT code ran G₀W₀ from r²SCAN, without spin–orbit coupling, on the host's own cell, with a k-mesh of 4×4×4, and on the defect's closed shells, with the supercell's 54 sites and one k-point. A closed shell's quasiparticle gives the level with the atoms held, and our own code corrects that for the cell's size, taking its charge as a point. VASP's energy of the relaxation that follows is added where an electron leaves, and subtracted where one arrives. A level that takes several electrons at once is the mean of its steps. These levels weren't converged in the cell's size or checked against measurements, and a d or f level can depend strongly on the functional from which G₀W₀ starts.", "host's_gap_eV": 1.41, "levels": {"(+3/+2)": {"r²SCAN+rVV10's_level_as_percent_of_HSE06's_gap": 15, "G₀W₀'s_level_above_its_valence_band_eV": 0.24, "as_percent_of_its_gap": 17, "steps": [{"from_charge": 3, "to_charge": 2, "G₀W₀'s_level_with_the_atoms_held_eV": 0.55, "r²SCAN+rVV10's_relaxation_energy_eV": 0.48, "doubt": "Relaxed from its copy nearest the initial structure, the final state lies 0.29 eV higher in this supercell, so the relaxation energy is unsure by at least that difference. The guest has a host atom's site at a charge of +2 but not at +3, so this relaxation energy includes that rearrangement.", "change_in_a_larger_supercell_eV": 0.17}]}, "(+2/+1)": {"r²SCAN+rVV10's_level_as_percent_of_HSE06's_gap": 18, "G₀W₀'s_level_above_its_valence_band_eV": 0.24, "as_percent_of_its_gap": 17, "steps": [{"from_charge": 1, "to_charge": 2, "G₀W₀'s_level_with_the_atoms_held_eV": -0.04, "r²SCAN+rVV10's_relaxation_energy_eV": 0.32, "change_in_a_larger_supercell_eV": -0.03}]}, "(+1/0)": {"r²SCAN+rVV10's_level_as_percent_of_HSE06's_gap": 55, "G₀W₀'s_level_above_its_valence_band_eV": 0.87, "as_percent_of_its_gap": 62, "steps": [{"from_charge": 1, "to_charge": 0, "G₀W₀'s_level_with_the_atoms_held_eV": 1.97, "r²SCAN+rVV10's_relaxation_energy_eV": 1.11, "doubt": "Relaxed from its copy nearest the initial structure, the final state lies 0.35 eV higher in this supercell, so the relaxation energy is unsure by at least that difference."}]}, "(0/−1)": {"r²SCAN+rVV10's_level_as_percent_of_HSE06's_gap": 92, "G₀W₀'s_level_above_its_valence_band_eV": 1.36, "as_percent_of_its_gap": 97, "steps": [{"from_charge": -1, "to_charge": 0, "G₀W₀'s_level_with_the_atoms_held_eV": 1.11, "r²SCAN+rVV10's_relaxation_energy_eV": 0.25, "doubt": "Relaxed from its copy nearest the initial structure, the final state lies 0.27 eV higher in this supercell, so the relaxation energy is unsure by at least that difference.", "change_in_a_larger_supercell_eV": 0.01}]}}}}, "HSE06": {"method": {"name": "HSE06 supercell at one k-point, with the atoms relaxed from where r²SCAN+rVV10 left them after a search in PBEsol, and from the structures that were supplied afterwards, and corrected for its size, with r²SCAN+rVV10's changes of energy in a larger supercell of 128 atoms at four k-points", "program": "Our DFT code, after the semilocal runs in VASP 6.6.1, with our own scripts for the search, the relaxations and the size correction", "known_error": "As it's run here, against 9 measured levels of interstitials (all in Si or Ge), this method was 0.13 eV off on average, or 12% of the gap (28% at worst), where guessing mid-gap is 26% off. Any that it didn't find in the gap (2) count as at its edge. That missed our pass mark, since it lacked over a fifth of the levels. It gave no value for 1 more. The tests of the method as it's run here weren't blind: the calculation, and our rules for which values count, were refined after results on those cases had been seen, though nothing was fitted to them."}, "values": {"host_band_gap_eV": 1.42, "stable_charges": [3, 1, 0, -1], "further_charges_may_be_stable": true, "transition_levels": [{"charges": "+3/+1", "above_valence_band_eV": 0.27, "below_conduction_band_eV": 1.15}, {"charges": "+1/0", "above_valence_band_eV": 0.8, "below_conduction_band_eV": 0.61}, {"charges": "0/-1", "above_valence_band_eV": 1.31, "below_conduction_band_eV": 0.1}]}}, "DD-RSH-CAM": {"method": {"name": "DD-RSH-CAM supercell at one k-point, with the atoms relaxed from where r²SCAN+rVV10 left them after a search in PBEsol, and from the structures that were supplied afterwards, and corrected for its size, with r²SCAN+rVV10's changes of energy in a larger supercell of 128 atoms at four k-points", "program": "Our DFT code, after the semilocal runs in VASP 6.6.1, with our own scripts for the search, the relaxations and the size correction", "known_error": "As it's run here, against 9 measured levels of interstitials (all in Si or Ge), this method was 0.23 eV off on average, or 20% of the gap (54% at worst), and mostly too high, where guessing mid-gap is 26% off. Any that it didn't find in the gap (2) count as at its edge. That missed our pass mark, since it lacked over a fifth of the levels. It gave no value for 1 more. The tests of the method as it's run here weren't blind: the calculation, and our rules for which values count, were refined after results on those cases had been seen, though nothing was fitted to them."}, "values": {"host_band_gap_eV": 1.45, "stable_charges": [3, 1, 0, -1], "further_charges_may_be_stable": true, "transition_levels": [{"charges": "+3/+1", "above_valence_band_eV": 0.33, "below_conduction_band_eV": 1.12}, {"charges": "+1/0", "above_valence_band_eV": 0.94, "below_conduction_band_eV": 0.51}, {"charges": "0/-1", "above_valence_band_eV": 1.34, "below_conduction_band_eV": 0.11}]}}}, "agreement": "The functionals r²SCAN+rVV10, HSE06 and DD-RSH-CAM agree that this defect can turn positive (a donor level) or negative (an acceptor level), but not on its charges: in r²SCAN+rVV10 it is stable at a charge of +3, +2, +1, 0 and −1; in HSE06 and DD-RSH-CAM at +3, +1, 0 and −1. A level counts here however deep it is, and needn't dope the crystal. Further charges may be stable in each. Of the levels that can be compared, (+1/0) differs most: r²SCAN+rVV10, HSE06 and DD-RSH-CAM put it 55%, 56% and 65% of the way up their gaps, and differ by 10% of the gap. These results aren't independent: they share the structures that were supplied, the hybrids otherwise start from r²SCAN+rVV10's structures and spins, or from each other's, and try no other charge, and r²SCAN+rVV10 takes HSE06's band edges.", "formation_energy_from_the_elements_in_mid_gap": {"about": "The guest comes from its element at 0 K, and any atom that it replaces returns to its own, so no compound limits their chemical potentials. The Fermi level is in the middle of HSE06's gap, and each method has its own lowest charge there. The elements have r²SCAN's structures and magnetic orders in each method, but for weak moments and moves worth under 0.05 eV, and any change that r²SCAN found in a larger supercell is added in each. Unless it's noted otherwise, the r²SCAN and rev-vdW-DF2 values are VASP's, shifted by our DFT code's difference from it on single points in r²SCAN. The HSE06 value comes from the same code and supercells as its levels, with no dispersion forces. The rev-vdW-DF2 value comes from single points in VASP on r²SCAN's structures and spins, at each charge within 0.5 eV of the lowest in r²SCAN. HSE06's and rev-vdW-DF2's formation energies haven't been checked against measurements.", "r²SCAN+rVV10": {"program": "VASP, shifted towards our DFT code", "charge": 1, "energy_eV": 3.06}, "HSE06": {"program": "our DFT code", "charge": 1, "energy_eV": 3.21, "by_charge_with_fermi_level_at_valence_band_top_eV": {"+3": 1.96, "+1": 2.5, "0": 3.3, "−1": 4.62}}, "rev-vdW-DF2": {"program": "VASP, shifted towards our DFT code", "charge": 1, "energy_eV": 2.85}, "agreement": {"on_the_sign": "they agree", "spread_eV": 0.36, "spread_as_percent_of_the_mean_size": 12}}, "explaining_quantities": {"about": "These are for the first supercell, and the charges that came out stable, except those whose energy is only an estimate. Each functional relaxes from the last one's structure, and stops once it's predicted to gain under 8 meV more (16 in r²SCAN, after its first step), so distances may be a few hundredths of an Å off its own minimum, or still the last one's. One k-point can split bonds that should be equal, by as much as 6% for a soft centre in a narrow gap, and so a splitting of that size doesn't show a real distortion. A guest's move off its site may be false too. Orbitals are Kohn–Sham ones at the supercell's one k-point, which misses the band edges, and count from that functional's own valence-band top with no correction for the cell's charge, so they aren't transition levels. The nearest atoms needn't all be bonded.", "host_band_edges_on_r²SCAN+rVV10's_structure_with_the_mean_potentials_aligned": {"r²SCAN+rVV10": {"valence_band_top_eV": 0.0, "conduction_band_bottom_eV": 1.06}, "HSE06": {"valence_band_top_eV": -0.24, "conduction_band_bottom_eV": 1.18}}, "host_static_permittivity_in_r²SCAN_principal_values": [12.5, 12.5, 12.5], "r²SCAN+rVV10": {"moments_and_shares": "within VASP's atomic spheres", "by_charge": {"+3": {"no_atom_moved_in_this_functional": true, "nearest_atoms_Å": {"P": [2.48, 2.48, 2.48, 2.49]}, "largest_move_of_a_host_atom_Å": 0.2, "the_cell's_moment_μB": 0, "highest_filled_orbital": {"eV": -0.22, "percent_on_the_guest": 0}, "lowest_empty_orbital": {"eV": 0.77, "percent_on_the_guest": 30}}, "+2": {"nearest_atoms_Å": {"P": [2.42], "In": [2.67, 2.72, 2.77, 2.77]}, "largest_move_of_a_host_atom_Å": 2.42, "the_cell's_moment_μB": 1, "moment_on_the_guest_μB": 0.04, "highest_filled_orbital": {"eV": -0.05, "percent_on_the_guest": 9}, "lowest_empty_orbital": {"eV": 0.84, "percent_on_the_guest": 7}}, "+1": {"nearest_atoms_Å": {"P": [2.49], "In": [2.61, 2.69, 2.75, 2.76]}, "largest_move_of_a_host_atom_Å": 2.5, "the_cell's_moment_μB": 0, "highest_filled_orbital": {"eV": 0.13, "percent_on_the_guest": 4}, "lowest_empty_orbital": {"eV": 1.71, "percent_on_the_guest": 6}}, "0": {"nearest_atoms_Å": {"In": [2.55, 2.6, 2.6, 2.67], "P": [3.01]}, "largest_move_of_a_host_atom_Å": 2.8, "the_cell's_moment_μB": 1, "moment_on_the_guest_μB": 0.01, "highest_filled_orbital": {"eV": 0.33, "percent_on_the_guest": 9}, "lowest_empty_orbital": {"eV": 1.19, "percent_on_the_guest": 2}}, "-1": {"no_atom_moved_in_this_functional": true, "nearest_atoms_Å": {"In": [2.56, 2.6, 2.61, 2.64]}, "largest_move_of_a_host_atom_Å": 3.4, "the_cell's_moment_μB": 0, "highest_filled_orbital": {"eV": 0.81, "percent_on_the_guest": 5}, "lowest_empty_orbital": {"eV": 2.09, "percent_on_the_guest": 1}}}}, "HSE06": {"moments_and_shares": "Hirshfeld's and Voronoi's, in our DFT code", "by_charge": {"+3": {"nearest_atoms_Å": {"P": [2.47, 2.47, 2.47, 2.48]}, "largest_move_of_a_host_atom_Å": 0.21, "the_cell's_moment_μB": 0, "highest_filled_orbital": {"eV": -0.27, "percent_on_the_guest": 0}, "lowest_empty_orbital": {"eV": 1.24, "percent_on_the_guest": 24}}, "+1": {"nearest_atoms_Å": {"P": [2.5], "In": [2.6, 2.68, 2.74, 2.75]}, "largest_move_of_a_host_atom_Å": 2.5, "the_cell's_moment_μB": 0, "highest_filled_orbital": {"eV": 0.1, "percent_on_the_guest": 5}, "lowest_empty_orbital": {"eV": 2.14, "percent_on_the_guest": 7}}, "0": {"nearest_atoms_Å": {"In": [2.55, 2.6, 2.6, 2.66], "P": [3.0]}, "largest_move_of_a_host_atom_Å": 2.81, "the_cell's_moment_μB": 1, "moment_on_the_guest_μB": 0.02, "highest_filled_orbital": {"eV": 0.33, "percent_on_the_guest": 9}, "lowest_empty_orbital": {"eV": 1.64, "percent_on_the_guest": 2}}, "-1": {"no_atom_moved_in_this_functional": true, "nearest_atoms_Å": {"In": [2.56, 2.6, 2.61, 2.64]}, "largest_move_of_a_host_atom_Å": 3.4, "the_cell's_moment_μB": 0, "highest_filled_orbital": {"eV": 0.83, "percent_on_the_guest": 4}, "lowest_empty_orbital": {"eV": 2.54, "percent_on_the_guest": 1}}}}, "DD-RSH-CAM": {"moments_and_shares": "Hirshfeld's and Voronoi's, in our DFT code", "by_charge": {"+3": {"nearest_atoms_Å": {"P": [2.47, 2.47, 2.47, 2.48]}, "largest_move_of_a_host_atom_Å": 0.21, "the_cell's_moment_μB": 0, "highest_filled_orbital": {"eV": -0.27, "percent_on_the_guest": 0}, "lowest_empty_orbital": {"eV": 1.35, "percent_on_the_guest": 24}}, "+1": {"nearest_atoms_Å": {"P": [2.49], "In": [2.61, 2.69, 2.74, 2.75]}, "largest_move_of_a_host_atom_Å": 2.5, "the_cell's_moment_μB": 0, "highest_filled_orbital": {"eV": 0.13, "percent_on_the_guest": 5}, "lowest_empty_orbital": {"eV": 2.25, "percent_on_the_guest": 6}}, "0": {"nearest_atoms_Å": {"In": [2.55, 2.6, 2.6, 2.66], "P": [3.0]}, "largest_move_of_a_host_atom_Å": 2.81, "the_cell's_moment_μB": 1, "moment_on_the_guest_μB": 0.02, "highest_filled_orbital": {"eV": 0.36, "percent_on_the_guest": 9}, "lowest_empty_orbital": {"eV": 1.71, "percent_on_the_guest": 2}}, "-1": {"nearest_atoms_Å": {"In": [2.56, 2.6, 2.61, 2.64]}, "largest_move_of_a_host_atom_Å": 3.38, "the_cell's_moment_μB": 0, "highest_filled_orbital": {"eV": 0.83, "percent_on_the_guest": 4}, "lowest_empty_orbital": {"eV": 2.62, "percent_on_the_guest": 1}}}}}, "structure": {"host": {"relaxed_in": "r²SCAN+rVV10", "relaxed_by": "our DFT code", "cell": {"a": 5.886}, "sites": [["In", "4a", 0, 0, 0], ["P", "4c", 0.25, 0.25, 0.25]], "starting_structure": "a measured one from the Crystallography Open Database"}, "defect_in_r²SCAN+rVV10": {"supercell_vectors_Å": [[-8.829, 0.0, 8.829], [0.0, 8.829, 8.829], [-8.829, 8.829, 0.0]], "the_16_nearest_atoms_from_the_guest_by_charge_Å": {"+3": [["P", -1.42, -1.47, -1.41], ["P", 1.45, 1.4, -1.44], ["P", 1.42, -1.46, 1.42], ["P", -1.44, 1.41, 1.46], ["In", 0.0, 3.11, 0.01], ["In", 0.01, -0.02, -3.13], ["In", -3.13, -0.01, 0.02], ["In", 3.14, -0.01, 0.0], ["In", -0.01, -0.02, 3.14], ["In", 0.0, -3.17, 0.02], ["P", -1.5, 4.42, -1.5], ["P", 1.51, 4.41, 1.52], ["P", -1.5, 1.48, -4.44], ["P", -4.44, 1.48, -1.5], ["P", 1.51, -1.53, -4.43], ["P", 4.45, 1.48, 1.52]], "+2": [["P", -1.14, -1.04, 1.86], ["In", -1.55, -1.5, -1.56], ["In", 1.72, -1.49, 1.48], ["In", -1.53, 1.78, 1.48], ["In", 1.57, 1.63, -1.59], ["P", -0.09, -2.85, 2.9], ["P", -2.91, -0.04, 2.94], ["P", -0.01, -2.92, -2.96], ["P", 2.93, 0.01, -2.96], ["P", -2.96, 0.05, -2.95], ["P", -2.98, -2.93, -0.01], ["P", 2.94, 2.99, 0.02], ["P", 2.96, -2.99, -0.06], ["P", 2.98, 0.05, 2.98], ["P", -0.05, 3.0, -2.97], ["P", 0.02, 3.02, 2.98]], "+1": [["P", -0.74, 2.25, -0.77], ["In", -1.5, -1.51, -1.51], ["In", 1.58, -1.51, 1.57], ["In", 1.79, 1.4, -1.55], ["In", -1.57, 1.42, 1.78], ["P", -0.02, 2.87, -2.85], ["P", -2.84, 2.88, -0.04], ["P", -2.92, 0.0, -2.94], ["P", -2.91, -2.96, 0.02], ["P", 0.03, -2.96, -2.92], ["P", 0.0, 2.92, 3.03], ["P", 2.99, -2.96, 0.02], ["P", 0.04, -2.97, 2.99], ["P", 3.04, 2.92, -0.01], ["P", 3.0, 0.02, 2.99], ["P", -3.06, -0.12, 2.99]], "0": [["In", 1.51, 1.37, -1.53], ["In", -1.64, -1.54, -1.31], ["In", 1.32, -1.54, 1.63], ["In", -1.44, 1.68, 1.49], ["P", -2.09, -0.57, 2.09], ["P", 2.82, 2.84, 0.08], ["P", -0.09, 2.84, -2.83], ["P", -0.12, -2.98, -2.77], ["P", 2.79, -2.99, 0.12], ["P", 2.93, -0.11, -2.94], ["P", 2.81, -0.07, 3.07], ["P", -3.08, -0.08, -2.81], ["P", -3.13, 2.91, 0.13], ["P", -0.1, 2.93, 3.15], ["P", -0.13, -3.05, 3.1], ["P", -3.11, -3.05, 0.14]], "-1": [["In", -1.45, -1.47, -1.5], ["In", 1.56, -1.45, 1.5], ["In", 1.53, 1.56, -1.43], ["In", -1.5, 1.56, 1.51], ["P", 0.9, 2.56, 2.13], ["P", 0.1, -2.83, -2.96], ["P", -2.89, 0.05, -2.96], ["P", -2.93, -0.04, 2.92], ["P", -2.92, -2.94, -0.04], ["P", 0.06, -2.93, 2.94], ["P", 3.01, -2.89, -0.02], ["P", -2.89, 3.02, -0.02], ["P", 0.07, 3.0, -2.94], ["P", 3.03, 0.11, -2.92], ["P", 3.06, -0.04, 2.96], ["P", 3.01, 3.02, 0.0]]}}}, "notes": {"on all the methods": ["Charges from +3 to −3 were calculated, in a supercell of 54 atoms whose images lie 12.5 Å apart. There, at one mean-value k-point, away from Γ, VASP relaxed 109 defect structures with PBEsol, and then, with r²SCAN+rVV10, the best at each charge that the defect held. A relaxation stops, often at its first step in the second functional, once it is predicted to gain under 4 meV more in the first or 8 meV in the second (16 after its first step), and that gain is counted. One that runs out of steps may have up to 50 meV left. The size correction (after Kumagai and Oba) uses a static permittivity of 12.5. Of the structures in PBEsol, 60 began from random places, at charges of +3, +2, +1, 0 and −1. Where PBEsol left other forms near the best there, the lowest few were relaxed in r²SCAN+rVV10 too. Last, twelve in PBEsol began from the best structure of a nearby charge. That stage, with its finds carried to nearby charges, lowered the first supercell's own state by 0.08 eV at +2 and 0.14 eV at 0. Since the first supercell's size can decide between close structures, two more of them, at charges of +3 and +2, were relaxed in r²SCAN+rVV10 in a larger one too. No clearly lower state came of that. After all that, one more structure was supplied, since other runs of ours suggested a lower state or a further stable charge. At −1 there was one that we had reached by relaxations, at this charge or others, from a starting structure with the guest in a host atom's place and that atom beside it. That one was relaxed in r²SCAN+rVV10 in the first supercell and, if it was sound there, in the larger one, which decides. That lowered r²SCAN+rVV10's own state by 0.20 eV at −1. Each form that we had reached so was also tried in PBEsol at any nearby charge where it seemed promising, and only the best were supplied.", "But for what was supplied, only its likeliest places and some random ones were calculated, so a lower one may have been missed.", "A guest that takes a host atom's site, and leaves that atom between the others, can count as this defect too, but the search often misses such forms. The values aren't compared with those of the two as separate defects, which may cost less.", "Only the nearest neighbours are listed, so longer bonds may be left out.", "Every value leaves out spin–orbit coupling, which in r²SCAN+rVV10 narrows the host's gap by 0.03 eV (3%).", "The host was relaxed with its symmetry kept. On a coarser k-mesh that both codes took, VASP's gap with the supercell's PAW files differs from our DFT code's in HSE06 by −0.004 eV (−0.2%), and in DD-RSH-CAM by −0.016 eV (−1.1%).", "DD-RSH-CAM's share of exact exchange comes from the electronic permittivity in r²SCAN, and wasn't made self-consistent. Fitted to the screening in the random-phase approximation on r²SCAN's bands, its inverse range is 1.20 Å⁻¹.", "The search can still miss a lower structure. In 91 settled defects of a random sample, twelve further random starting structures at each charge that they held lowered the least energy at some Fermi level by over 0.1 eV in 11, in r²SCAN's first supercell. The median of those falls was 0.4 eV (17% of the gap), and the largest 1.9 eV. Counting unstable charges too, 27 of 424 states fell by over 0.1 eV. This record's values include no such further random structures.", "At a charge of +2 and 0, the stage with random starts replaced the search's earlier state, for a gain of under 0.5 eV. That earlier state may not have gone on to any larger supercell or hybrid, where it could be the lower. ", "To scale any error here, 0.1 eV is 7.1% of this crystal's gap in HSE06. The tests and other runs of ours that the methods' notes cite mostly used earlier builds of the programs."], "on r²SCAN+rVV10": ["Aligned by the mean electrostatic potential, HSE06's valence-band top lies 0.24 eV below r²SCAN+rVV10's, and its conduction-band bottom 0.12 eV above r²SCAN+rVV10's, whose gap is 1.06 eV with the supercell's settings. Unless it is said below, a deep level stays put while those edges move, so its depth changes by that edge's shift.", "With r²SCAN+rVV10, VASP also relaxed the states that are stable or nearly so in a larger supercell, of 128 atoms whose images lie 16.6 Å apart, and corrected them likewise. That changed their energies by +0.01 eV at +3, +0.18 eV at +2, +0.15 eV at +1, +0.15 eV at 0, +0.17 eV at 0 with the electron trapped and +0.15 eV at −1. In that cell they and the perfect crystal were last relaxed with four k-points in place of one, which by itself changed their energies by up to 0.14 eV, except that a state with a trapped or a widely spread carrier kept one, and takes that change from a state without it. The results include those changes, while the structures and the relaxation that follows a capture are the first cell's. Any other charge takes the change of the nearest one that was repeated without a trapped carrier. Counting from the valence-band top, the first cell alone gave (+3/+2) at 0.04 eV; (+2/+1) at 0.29 eV; (+1/0) at 0.78 eV; (0/−1) at 1.29 eV. A still larger cell might move (+3/+2) and the formation energy by up to as much again, either way.", "At a charge of −1, it has 4 In at 2.56 to 2.64 Å, and one P atom has moved 3.4 Å away from it, and two P have formed a bond of 2.31 Å. At a charge of 0, with one unpaired electron and 54% of the atoms' spin on one P, it has 4 In at 2.55 to 2.67 Å and 1 P at 3.01 Å, and one P atom has moved 2.8 Å away from it, and two P have formed a bond of 2.19 Å. At a charge of +1, it has 1 P at 2.49 Å and 4 In at 2.61 to 2.76 Å, and one P atom has moved 2.5 Å away from it, and two P have formed a bond of 2.29 Å. At a charge of +2, with one unpaired electron and 53% of the atoms' spin on one P, it has 1 P at 2.42 Å and 4 In at 2.67 to 2.77 Å, and one P atom has moved 2.4 Å away from it, and two P have formed a bond of 2.30 Å. At a charge of +3, it has 4 P at 2.48 Å.", "From its element at 0 K, whatever else that would form, it costs 0.02 eV less.", "At a charge of 0 the defect can capture a hole from the valence-band top, which frees 0.78 eV. Its luminescence isn't settled, since in one parabola the forces would account for under half of the relaxation within the cell (as where a bond forms or breaks, or more rarely where one k-point sets the two states' unlike orientations apart in energy). The atoms then move, by 12.2 amu^½ Å in mass-weighted distance. Any error in HSE06's gap passes into these energies. The two charges' structures weren't found in matching places and orientations, and copies that are alike in the crystal can differ in energy in this supercell at its one k-point. So the final state was relaxed again from its copy nearest the initial structure, and ended 0.10 eV lower.", "That near the valence-band top, and at so high a charge, (+3/+2) and (+2/+1) may not lie in the gap at all, given the error of the correction for the cell's size. The study stops at a charge of +3, though the defect may have more electrons to lose. So a level may be missing, and the formation energy too high where the Fermi level is low.", "With the Fermi level at the valence-band top, the formation energy is 6.93 eV at a charge of −2 and 8.87 eV at −3. By these runs those charges are never stable, and in a larger cell the defect may not keep them.", "The size correction reaches 1.5 eV in the first supercell, so the energy at a charge of +3 is less sure. The level (+3/+2) lies inside r²SCAN's own valence band, and would leave the gap if it moved with that edge to HSE06's. The level (0/−1) lies inside r²SCAN's own conduction band, and would leave the gap if it moved with that edge to HSE06's. The charge +2 is stable by only 0.02 eV, which is within this method's error, so it may not be stable at all.", "The chemical potentials rest on energies at 0 K in r²SCAN+rVV10, by our DFT code, of the elements, the host and any competing phases, each relaxed within its symmetry and searched for lower magnetic states in small cells. Those phases were picked from lists of known and predicted crystals by earlier calculations and learned potentials' estimates, so one may have been missed. Unmeasured cells that seem to be only the host with a little of the guest weren't counted.", "At a charge of +2, +1, 0 and −1 it has in effect taken one P's site in the first supercell, so the atom without a site is the host's."], "on HSE06": ["Our DFT code then relaxed the perfect cell and nine of the defect's structures in HSE06, on the same lattice but without dispersion forces. The perfect cell's atoms hardly moved. The valence-band top is the perfect cell's highest level, moved by HSE06's step from its k-point to the true top, and the gap of 1.4 eV is HSE06's by our DFT code.", "At each structure's end our DFT code searched for a lower electronic state, with the net spin free. The atoms were held in that search, so it can miss a state that is lower only once they have moved. For the states that count it found none more than 0.03 eV lower.", "Last, this hybrid relaxed the defect straight from each supplied structure. At −1 that gave the state that counts, whose gain on relaxing is from there.", "With r²SCAN+rVV10, VASP also relaxed the states that are stable or nearly so in a larger supercell, of 128 atoms whose images lie 16.6 Å apart, and corrected them likewise. That changed their energies by +0.01 eV at +3, +0.18 eV at +2, +0.15 eV at +1, +0.15 eV at 0 and +0.15 eV at −1. In that cell they and the perfect crystal were last relaxed with four k-points in place of one, which by itself changed their energies by up to 0.14 eV, except that a state with a trapped or a widely spread carrier kept one, and takes that change from a state without it. HSE06 wasn't run in that cell, and its energies at those charges are given the same changes. A still larger cell might move a level by up to as much again, either way. Any other charge takes the change of the nearest one that was repeated without a trapped carrier. Where its own electron is spread and not trapped, that state takes the change of the one without it.", "As the Fermi level rises through the gap, the defect's charge goes from +3 to +1, then 0, then −1. (+3/+1) lies 0.27 eV above the valence-band top and 1.15 eV below the conduction-band bottom. It takes more than one electron at once, but there the charge +2 lies 0.04 eV higher, so near that a negative U isn't shown. (+1/0) lies 0.80 eV above the valence-band top and 0.61 eV below the conduction-band bottom. (0/−1) lies 1.31 eV above the valence-band top and 0.10 eV below the conduction-band bottom.", "Counting from the valence-band top, the study from r²SCAN+rVV10's energies, in the same gap, has (+3/+2) at 0.21 eV; (+2/+1) at 0.25 eV; (+1/0) at 0.78 eV; (0/−1) at 1.30 eV.", "At a charge of −1, it has 4 In at 2.56 to 2.64 Å, and one P atom has moved 3.4 Å away from it, and two P have formed a bond of 2.31 Å. At a charge of 0, with one unpaired electron and 46% of the atoms' spin on one P, it has 4 In at 2.55 to 2.66 Å and 1 P at 3.00 Å, and one P atom has moved 2.8 Å away from it, and two P have formed a bond of 2.18 Å. At a charge of +1, it has 1 P at 2.50 Å and 4 In at 2.60 to 2.75 Å, and one P atom has moved 2.5 Å away from it, and two P have formed a bond of 2.32 Å. At a charge of +3, it has 4 P at 2.48 Å.", "The defect's own relaxation in HSE06 gained 0.01 eV at +3, 0.00 eV at +2, 0.03 eV at +1, 0.02 eV at 0, 0.00 eV at −1, 0.01 eV at −2 and 0.01 eV at −3.", "At a charge of 0 the defect can capture a hole from the valence-band top, which frees 0.80 eV. Its luminescence isn't settled, since in one parabola the forces would account for under half of the relaxation within the cell (as where a bond forms or breaks, or more rarely where one k-point sets the two states' unlike orientations apart in energy). The atoms then move, by 11.1 amu^½ Å in mass-weighted distance. Any error in HSE06's gap passes into these energies. The two charges' structures weren't found in matching places and orientations, and copies that are alike in the crystal can differ in energy in this supercell at its one k-point. So the final state was relaxed again from its copy nearest the initial structure, and ended 0.09 eV lower.", "That near the valence-band top, and at so high a charge, (+3/+1) may not lie in the gap at all, given the error of the correction for the cell's size. The study stops at a charge of +3, though the defect may have more electrons to lose. So a level may be missing where the Fermi level is low.", "The level (0/−1) lies so near the conduction-band bottom that the charge −1 may not be stable.", "The search can miss holes that are trapped on separate anions, and the hybrid was given a further start for them only where its notes say so, on one choice of atoms. So a state with several holes may lie lower than any here, by some tenths of an eV or more, which would move or add levels on the valence band's side.", "At a charge of +1, 0 and −1 it has in effect taken one P's site in the first supercell, so the atom without a site is the host's."], "on DD-RSH-CAM": ["Our DFT code then relaxed the perfect cell and nine of the defect's structures in DD-RSH-CAM, on the same lattice but without dispersion forces. The perfect cell's atoms hardly moved. The valence-band top is the perfect cell's highest level, moved by DD-RSH-CAM's step from its k-point to the true top, and the gap of 1.5 eV is DD-RSH-CAM's by our DFT code. DD-RSH-CAM's share of exact exchange falls from 100% at short range to 10% at long range, which is the inverse of the crystal's electronic permittivity, and is half way between at 0.4 Å.", "At each structure's end our DFT code searched for a lower electronic state, with the net spin free. The atoms were held in that search, so it can miss a state that is lower only once they have moved. For the states that count it found none more than 0.03 eV lower.", "Last, this hybrid relaxed the defect straight from each supplied structure. At −1 that gave the state that counts, whose gain on relaxing is from there.", "With r²SCAN+rVV10, VASP also relaxed the states that are stable or nearly so in a larger supercell, of 128 atoms whose images lie 16.6 Å apart, and corrected them likewise. That changed their energies by +0.01 eV at +3, +0.18 eV at +2, +0.15 eV at +1, +0.15 eV at 0 and +0.15 eV at −1. In that cell they and the perfect crystal were last relaxed with four k-points in place of one, which by itself changed their energies by up to 0.14 eV, except that a state with a trapped or a widely spread carrier kept one, and takes that change from a state without it. DD-RSH-CAM wasn't run in that cell, and its energies at those charges are given the same changes. A still larger cell might move a level by up to as much again, either way. Any other charge takes the change of the nearest one that was repeated without a trapped carrier. Where its own electron is spread and not trapped, that state takes the change of the one without it.", "As the Fermi level rises through the gap, the defect's charge goes from +3 to +1, then 0, then −1. (+3/+1) lies 0.33 eV above the valence-band top and 1.12 eV below the conduction-band bottom. It takes more than one electron at once, but there the charge +2 lies 0.03 eV higher, so near that a negative U isn't shown. (+1/0) lies 0.94 eV above the valence-band top and 0.51 eV below the conduction-band bottom. (0/−1) lies 1.34 eV above the valence-band top and 0.11 eV below the conduction-band bottom.", "Counting from the valence-band top, the study from r²SCAN+rVV10's energies, in HSE06's gap of 1.4 eV, has (+3/+2) at 0.21 eV; (+2/+1) at 0.25 eV; (+1/0) at 0.78 eV; (0/−1) at 1.30 eV. That puts (+3/+2) 1.21 eV, (+2/+1) 1.16 eV, (+1/0) 0.63 eV and (0/−1) 0.12 eV below HSE06's conduction-band bottom.", "At a charge of −1, it has 4 In at 2.56 to 2.64 Å, and one P atom has moved 3.4 Å away from it, and two P have formed a bond of 2.31 Å. At a charge of 0, with one unpaired electron and 46% of the atoms' spin on one P, it has 4 In at 2.55 to 2.66 Å and 1 P at 3.00 Å, and one P atom has moved 2.8 Å away from it, and two P have formed a bond of 2.18 Å. At a charge of +1, it has 1 P at 2.49 Å and 4 In at 2.61 to 2.75 Å, and one P atom has moved 2.5 Å away from it, and two P have formed a bond of 2.29 Å. At a charge of +3, it has 4 P at 2.47 Å.", "The defect's own relaxation in DD-RSH-CAM gained 0.01 eV at +3, 0.00 eV at +2, 0.01 eV at +1, 0.01 eV at 0, 0.01 eV at −1, 0.01 eV at −2 and 0.01 eV at −3.", "At a charge of 0 the defect can capture a hole from the valence-band top, which frees 0.94 eV. Its luminescence isn't settled, since in one parabola the forces would account for under half of the relaxation within the cell (as where a bond forms or breaks, or more rarely where one k-point sets the two states' unlike orientations apart in energy). The atoms then move, by 11.9 amu^½ Å in mass-weighted distance. Any error in DD-RSH-CAM's gap passes into these energies. The two charges' structures weren't found in matching places and orientations, and copies that are alike in the crystal can differ in energy in this supercell at its one k-point. So the final state was relaxed again from its copy nearest the initial structure, and ended 0.09 eV lower.", "The study stops at a charge of +3, though the defect may have more electrons to lose. So a level may be missing where the Fermi level is low.", "The level (0/−1) lies so near the conduction-band bottom that the charge −1 may not be stable.", "The search can miss holes that are trapped on separate anions, and the hybrid was given a further start for them only where its notes say so, on one choice of atoms. So a state with several holes may lie lower than any here, by some tenths of an eV or more, which would move or add levels on the valence band's side.", "At a charge of +1, 0 and −1 it has in effect taken one P's site in the first supercell, so the atom without a site is the host's."]}, "run_times": ["HSE06 single point, with a search for lower states, in our DFT code (54 atoms): 141 s on 8 vCPUs (AMD EPYC).", "HSE06 relaxation, with a search for lower states, in our DFT code, 2 runs (54 to 55 atoms): 51 to 403 s each on 8 vCPUs (AMD EPYC, Intel Xeon).", "HSE06 band edges of the host in our DFT code (2 atoms): 5 s on 16 vCPUs (AMD EPYC).", "HSE06 relaxation, with a search for lower states, in our DFT code, 8 runs (55 atoms): 11 to 46 s each on one H200.", "DD-RSH-CAM single point, with a search for lower states, in our DFT code (54 atoms): 185 s on 8 vCPUs (AMD EPYC).", "DD-RSH-CAM relaxation, with a search for lower states, in our DFT code, 2 runs (54 to 55 atoms): 76 to 505 s each on 8 vCPUs (AMD EPYC, Intel Xeon).", "DD-RSH-CAM band edges of the host in our DFT code (2 atoms): 6 s on 16 vCPUs (AMD EPYC).", "DD-RSH-CAM relaxation, with a search for lower states, in our DFT code, 8 runs (55 atoms): 16 to 26 s each on one H200.", "HSE06 relaxation, with a search for lower states, in our DFT code (55 atoms): 12 s on one H100.", "HSE06 single point, with a search for lower states, in our DFT code (55 atoms): 9 s on one H200.", "DD-RSH-CAM relaxation, with a search for lower states, in our DFT code (55 atoms): 27 s on one H100.", "DD-RSH-CAM single point, with a search for lower states, in our DFT code (55 atoms): 15 s on one H200.", "HSE06 single point of a reference in our DFT code (2 atoms): 28 s on 8 vCPUs (AMD EPYC).", "r²SCAN+rVV10 single point, with a search for lower states, in our DFT code, 6 runs (54 to 55 atoms): 28 to 88 s each on 8 vCPUs (AMD EPYC, AMD EPYC 9755).", "r²SCAN+rVV10 single point of a reference in our DFT code (2 atoms): 8 s on 8 vCPUs (Intel Xeon).", "G₀W₀ of the host in our DFT code (2 atoms): 13 s on 16 vCPUs (AMD EPYC).", "G₀W₀ of a doped supercell in our DFT code, 3 runs (55 atoms): 95 to 378 s each on 16 vCPUs (AMD EPYC 9755, Intel Xeon)."]}